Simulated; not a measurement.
{"formula": "VRh3", "space_group": "Pm-3m", "property": "lattice thermal conductivity", "of": {"temperature_K": 600}, "method": {"name": "the phonons' Boltzmann equation with three-phonon, four-phonon and isotope scattering but none by electrons, and wave-like tunnelling between branches, on forces from r²SCAN", "program": "The DFT code, phono3py 4.13 and FourPhonon 1.3, with our own scripts for the force constants", "known_error": "In our test on six metals, against the lattice's part in published calculations that have the electrons' scattering, three came within 15% and three were about 2 to 4 times too high, and four carbides and nitrides that we checked for their high values were 4 to 9 times too high."}, "notes": ["The conductivity is a mean over directions, for the perfect lattice as it is at 0 K, whether or not that survives to this temperature.", "The force constants were fitted to the forces in 72 randomly displaced supercells, without the long-range forces of Born charges, which need a gap.", "In r²SCAN the crystal has no gap, or one of under 0.1 eV. Heat that electrons carry, which is most of a good metal's, is left out, and so is their scattering of phonons. In our test, InAs, InSb and black phosphorus, whose calculated gaps are under 0.1 eV, came within 13% of their measured conductivities. Cu, TiC and θ-TaN came within 15% of the lattice's part in published calculations that have that scattering, but W was 4 times as high. Al was about 2 to 3.5 times as high as published even without it.", "The strongest bonds set the cubic forces' share, which says little of a loosely held atom.", "The carriers' medians are weighted by the heat that each mode carries, and that of the free path needn't be the product of the other two. These medians follow whichever modes still carry the heat, so more scattering can raise them.", "Branches are counted from the lowest at each wavevector.", "The phonons' mesh has 3,375 wavevectors, and a listed mode's share of the heat is that of all its equivalent wavevectors together. The modes nearest Γ also stand for the longer waves that the mesh misses, so their shares, and those of the lowest frequencies, depend on the mesh. The four-phonon rates are sampled at random, so the lifetime and share of a mode that is scattered mostly that way can be far off.", "Tunnelling between branches is in the conductivity, and is left out of the shares of the heat and of the medians. Tunnelling isn't calculated again for any figure in grains, with one isotope or without four-phonon scattering.", "The grains' walls are taken to scatter every phonon.", "The heat capacity and the diffusivity too are the vibrations' alone.", "The supercells' electrons are smeared by 0.2 eV, which weakens any anomaly that comes from the Fermi surface.", "Wavevectors q are in the reciprocal axes of the conventional cell.", "The remaining notes are on the crystal's structure and ground state.", "A real form can lie above another if it is made at high pressure or temperature. DFT can also misrank two forms, as r²SCAN puts rutile above anatase, and hcp Co above bcc."], "caution": "The crystal's structure or ground state is in some doubt; see the notes after the results.", "values": {"conductivity_W_per_m_K": 7.1, "isotopically_pure_conductivity_W_per_m_K": 7.1, "conductivity_in_100_nm_grains_W_per_m_K": 6.4, "lattice_thermal_diffusivity_mm2_per_s": 2.4, "isochoric_heat_capacity_MJ_per_m3_K": 3.03, "heat_carriers": {"median_free_path_nm": 6.3, "median_speed_km_per_s": 2.3, "median_lifetime_ps": 2.6, "percent_of_heat_capacity_that_carries_half_the_heat": 9.8}, "frequency_below_which_heat_is_carried_cm-1": {"50%": 135, "90%": 197}, "percent_of_heat_by_frequency_cm-1": {"0 to 50": 10, "50 to 75": 7, "75 to 100": 9, "100 to 125": 16, "125 to 150": 18, "150 to 175": 18, "175 to 200": 13, "200 to 225": 7, "over 225": 2}, "percent_of_heat_by_branch": {"1": 15, "2": 19, "3": 23, "4": 8, "5": 6, "6": 7, "7 to 12": 23}, "modes_that_carry_the_most_heat": [{"branch": 3, "at": "q = (1/15, 0, 0)", "equivalent_wavevectors": 6, "frequency_cm-1": 36, "speed_km_per_s": 6.0, "lifetime_ps": 19, "percent_of_heat": 2.6}, {"branch": 3, "at": "q = (1/5, 2/15, 1/15)", "equivalent_wavevectors": 48, "frequency_cm-1": 132, "speed_km_per_s": 4.7, "lifetime_ps": 4.8, "percent_of_heat": 1.9}, {"branch": 3, "at": "q = (1/15, 1/15, 0)", "equivalent_wavevectors": 12, "frequency_cm-1": 55, "speed_km_per_s": 6.3, "lifetime_ps": 5.8, "percent_of_heat": 1.5}, {"branch": 1, "at": "q = (1/15, 1/15, 0)", "equivalent_wavevectors": 12, "frequency_cm-1": 27, "speed_km_per_s": 3.1, "lifetime_ps": 21, "percent_of_heat": 1.3}, {"branch": 2, "at": "q = (1/15, 0, 0)", "equivalent_wavevectors": 6, "frequency_cm-1": 25, "speed_km_per_s": 4.2, "lifetime_ps": 17, "percent_of_heat": 1.1}, {"branch": 1, "at": "q = (1/15, 0, 0)", "equivalent_wavevectors": 6, "frequency_cm-1": 25, "speed_km_per_s": 4.2, "lifetime_ps": 17, "percent_of_heat": 1.1}, {"branch": 3, "at": "q = (2/15, 1/15, 0)", "equivalent_wavevectors": 24, "frequency_cm-1": 83, "speed_km_per_s": 5.7, "lifetime_ps": 3.2, "percent_of_heat": 1.1}, {"branch": 3, "at": "q = (2/15, 2/15, 1/15)", "equivalent_wavevectors": 24, "frequency_cm-1": 113, "speed_km_per_s": 5.5, "lifetime_ps": 3.7, "percent_of_heat": 1.0}], "heat_capacity_weighted_anharmonic_linewidth_percent_of_frequency": 1.8, "cubic_forces_at_classical_thermal_displacements_percent_of_harmonic": 21, "four_phonon_percent_of_heat_carrying_phonons_scattering": 32, "tunnelling_percent_of_conductivity": 4}, "structure": {"cell": {"a": 3.774}, "sites": [["V", "1a", 0, 0, 0], ["Rh", "3c", 0, 0.5, 0.5]], "relaxed_in": "r²SCAN", "starting_structure": "a measured one from the Crystallography Open Database"}, "ground_state": {"method": "r²SCAN", "program": "dft", "energy_above_hull_meV_per_atom": 9, "magnetic_order": "none"}, "notes_on_the_results": {"notes": ["The conductivity would be 95% higher without four-phonon scattering, and 5% lower in the relaxation-time approximation. The rise without four-phonon scattering is more than those collisions' share suggests, partly since it rests on modes with little other scattering, which are sampled coarsely.", "Our own correction for the longest sound waves, which phono3py's mesh samples poorly, gives 4% of the conductivity.", "A separate calculation of its harmonic spectrum, by frozen waves, found no imaginary mode at its own wavevectors.", "The remaining notes are on the crystal's structure and ground state.", "The crystal lies 9 meV per atom above another structure of this formula, one from the Materials Project in space group P6_3/mmc."]}, "run_times": {"this_property": ["Drawing of randomly displaced supercells: 1 s on 4 vCPUs (AMD EPYC).", "r²SCAN single point, 68 runs: from 12 s (20 atoms, 60 k-points) to 1.7 min (32 atoms, 80 k-points) on 16 vCPUs, summing to 37 min.", "r²SCAN single point, 8 runs (16 atoms): from 53 s (75 k-points) to 72 s (84 k-points) on 4 vCPUs (AMD EPYC), summing to 8.4 min.", "phono3py and FourPhonon, phonon Boltzmann transport with three-phonon scattering and randomly sampled four-phonon processes, after a fit of force constants to given forces (4 atoms, 3,375 three-phonon q-points): 76 s on 16 vCPUs (Intel Xeon).", "Together these used 11 vCPU-hours."]}}